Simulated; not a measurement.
{"formula": "Li2FeSiO4", "space_group": "P2_1/c", "property": "refractive index and optical absorption", "method": {"name": "r²SCAN+U by independent particles, moved to HSE06's gap, without excitons, local fields, phonons or spin–orbit coupling", "program": "dft", "known_error": "We have no test on magnets, and in our tests on 54 other crystals with direct gaps over 1.2 eV, it missed the refractive index measured below the gap by 3% on average."}, "notes": ["In a magnet one shift for all transitions is crude, and those within an ion's own shell, which colour many such crystals, are missing.", "The onsets share the error of HSE06's gap. In our tests on 44 magnetic insulators of 3d metals, HSE06 missed the measured gap, mostly an edge of absorption, by 0.7 eV on average, and was usually too wide.", "The remaining notes are on the crystal's structure and ground state.", "In our tests on oxides, the gap in r²SCAN with a U missed measured ones by 0.5 eV on average, and was about as often too wide as too narrow.", "r²SCAN+U can choose the wrong magnetic order, or give one to a crystal that really has none."], "caution": "The crystal's structure or ground state is in some doubt; see the notes after the results.", "structure": {"cell": {"a": 8.213, "b": 5.013, "c": 10.598, "beta": 130.09}, "sites": [["Li", "4e", 0.0016, 0.1921, 0.0863], ["Li", "4e", 0.4949, 0.2083, 0.3286], ["Fe", "4e", 0.2497, 0.2001, 0.4608], ["Si", "4e", 0.2493, 0.6914, 0.2913], ["O", "4e", 0.0333, 0.7016, 0.6132], ["O", "4e", 0.2481, 0.7154, 0.9388], ["O", "4e", 0.252, 0.1346, 0.7857], ["O", "4e", 0.4582, 0.6897, 0.8222]], "relaxed_in": "r²SCAN+U (U = 2.5 eV on Fe)", "starting_structure": "a calculated one from the Materials Project"}, "values": {"refractive_index_at_long_wavelengths": 1.7, "electronic_permittivity": 2.88, "refractive_index_at_589_nm": 1.72, "refractive_index_at_589_nm_by_polarisation": {"at 18° from a": 1.71, "at 58° from c": 1.72, "along b": 1.72}, "birefringence_at_long_wavelengths": 0.01, "birefringence_at_589_nm": 0.011, "abbe_number": 44, "onset_of_direct_absorption_at_1_per_μm_eV": 4.05, "onset_above_band_gap_eV": 0.41, "onset_of_direct_absorption_at_10_per_μm_eV": 6.2, "direct_absorption_at_589_nm_per_μm": 0, "efficiency_of_an_ideal_solar_cell_0.5_μm_thick_by_direct_absorption_percent": 0.1}, "ground_state": {"method": "r²SCAN+U", "program": "dft", "energy_above_hull_meV_per_atom": 0, "magnetic_order": "antiferromagnetic"}, "notes_on_the_results": {"notes": ["Every transition is moved up by 0.64 eV, which makes the least direct gap 3.65 eV, as in HSE06. That is also its band gap, to within 0.02 eV.", "The transition across r²SCAN+U's least direct gap is weak: its Kane energy 2|p|²/m is 0.03 eV, as a mean over polarisations. That is summed over the 2 transitions within about 0.03 eV of the lowest. The first transition at that point whose mean Kane energy is 1 eV or more lies 2.53 eV higher.", "Direct absorption that is under 1 per μm, but can still matter in a thick piece, begins at the least direct gap of 3.65 eV.", "Some polarisation reaches 1 per μm at 3.92 eV, and each has done so by 4.77 eV. But they don't all reach it at once until 5.29 eV.", "Up to 11 eV, the mean ε₂, smoothed by 0.1 eV, has a peak of 0.15 at 4.2 eV.", "The remaining notes are on the crystal's structure and ground state.", "The lowest calculated mixture of competing phases rests on the fitted energy of Fe, with which that metal's compounds are usually off by 0.1 eV for each of its atoms, and seldom by over 0.3. Alloys and other metal-rich compounds of Fe are left out in r²SCAN+U, and one of them might lower the mixture."]}, "run_times": {"this_property": ["HSE06 single point with band energies (64 atoms, 9 k-points, bands at 7 k-points, spin-polarised): 2.1 min on 32 vCPUs (AMD EPYC).", "r²SCAN+U single point with independent-particle optics (64 atoms, 64 k-points, 399 bands, k·p interpolation between the k-points, spin-polarised): 5.1 min on 16 vCPUs (AMD EPYC).", "r²SCAN+U single point with independent-particle optics (64 atoms, 64 k-points, 1 k-point for the optics, 131 empty bands, spin-polarised): 7.1 min on 16 vCPUs (AMD EPYC).", "Together these used 4.4 vCPU-hours."]}}